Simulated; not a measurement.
{"formula": "Ti2Mn3Co", "space_group": "R-3m", "property": "plasma frequency and Fermi velocity", "method": {"name": "r²SCAN", "program": "The DFT code and BoltzTraP2 26.3.1", "known_error": "In our tests on 28 metals, its plasma frequencies missed the measured ones by 13% in the median and were mostly too high, most of all in the magnets Fe and FeSn, at 1.7 and 2.6 times the measured."}, "notes": ["BoltzTraP2 interpolated the bands from 264 irreducible k-points. The sums over the Fermi surface are at 300 K, without spin–orbit coupling. The plasma frequency is Drude's, unscreened. All electrons are taken to have one mean free path λ, which isn't calculated. Correlations that make electrons heavier are left out.", "These are the figures of the magnetic order that is given, and can change much with that order.", "The remaining notes are on the crystal's structure and ground state.", "r²SCAN puts the magnetic metals Cr, Fe and Co too low in energy beside many of their compounds, so one that has been made can seem unstable, most of all where that element is among its competing phases.", "r²SCAN can give a metal moments that are too large, or that the real one lacks, and can choose the wrong order.", "r²SCAN's large moments on Mn made several metals' volumes over 5% too large in our tests."], "values": {"plasma_frequency_eV": 3.33, "rms_fermi_velocity_1e5_m_per_s": 2.8, "resistivity_times_mean_free_path_1e-16_ohm_m2": 14.7, "lowest_plasma_frequency_eV": 3.23, "highest_plasma_frequency_eV": 3.52, "resistivity_times_mean_free_path_along_best_axis_1e-16_ohm_m2": 14.1, "resistivity_times_mean_free_path_along_worst_axis_1e-16_ohm_m2": 15.1, "spin_polarisation_of_current_percent": 38}, "structure": {"cell": {"a": 5.04, "c": 11.57}, "sites": [["Ti", "6c", 0, 0, 0.3756], ["Mn", "9d", 0.5, 0, 0.5], ["Co", "3a", 0, 0, 0]], "relaxed_in": "r²SCAN", "starting_structure": "a calculated one from the Alexandria database"}, "ground_state": {"method": "r²SCAN", "program": "dft", "energy_above_hull_meV_per_atom": 34, "magnetic_order": "ferrimagnetic"}, "notes_on_the_results": {"notes": ["The plasma frequency is 3.23 eV in the ab plane and 3.52 along c, with a root mean square of 3.33.", "The resistivity times λ is 15.1 × 10⁻¹⁶ Ω m² in the ab plane and 14.1 along c, with a harmonic mean of 14.7.", "The mean plasma frequency is 2.77 eV for the majority spin and 1.85 eV for the minority spin, which add in squares. In these sums the two spins have 0.24 and 0.52 states per eV and atom, with root-mean-square velocities of 4.13 and 1.89 × 10⁵ m/s. With one relaxation time, the current's spin polarisation is 38%, in favour of the majority spin."]}, "run_times": {"this_property": ["r²SCAN single point with band energies, 3 runs (6 atoms, 10×10×10 k-mesh, spin-polarised): from 9 s (bands at 111 k-points) to 13 s (bands at 264 k-points) on 16 vCPUs (AMD EPYC), summing to 34 s.", "BoltzTraP2, band interpolation and Boltzmann transport, 2 runs (6 atoms, 15 bands): 5 s (111 irreducible k-points) and 6 s (264 irreducible k-points) on 4 vCPUs (AMD EPYC).", "Together these used 9.8 vCPU-minutes."]}}